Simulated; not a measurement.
{"material": "amorphous SiO₂/largely crystalline HfO₂ with an oxide layer of 50% Hg and 50% Sc", "family": "dipole layers between amorphous silica and largely crystalline hafnia", "design": {"dopant": "Sc", "codopant": "Hg", "share": 50}, "added_cations_1e14_per_cm2": {"Hg": 3.63, "Sc": 3.63}, "method": "Learned potentials made this structure. NEP89 quenched the two films, and PET-MAD relaxed them, and then, with every mass set to 25 u, melted the middle of the stack at 5000 K, held it at 3200 K for 4.5 ps, cooled it to 1400 K in 9 ps and then to 100 K, and relaxed it. r²SCAN at 500 eV (PAW, Γ point, dipole correction) then relaxed it for up to 12 steps, towards 0.12 eV/Å. Atoms tagged 0 stayed where the potentials put them, and those tagged 2 moved as one body. The undoped stacks' and crystalline oxides' values were calculated beforehand in the DFT code, with the same PAW files. A threshold shift is the vacuum step of a blank, which is the same stack with a layer of HfO₂, less this stack's.", "check_against_measurements": "This method missed its check: for six elements, differences between mean shifts were 0.32 V off, where 0.25 was allowed and predicting no change gives 0.44. That supports a large change's direction, and not its size. The other quantities are unchecked. No measured shift was compared for Hg. Measured with Sc alone, in other stacks: −0.05 V for a whole film of its oxide, with fixed charge taken out (Adachi et al., ECS Transactions 11(4), 157, 2007).", "limits": "There is no silicon channel, gate metal or fixed charge, and the layer was put at the interface by hand. The potentials have no explicit long-range electrostatics. PET-MAD's energies favour large dipoles more than r²SCAN's do, so it probably exaggerates differences between layers. The slab's free faces can set its gap. The melt's height is fixed by an assumed volume for each oxide, which the added thickness mostly repeats.", "note": "This is one small glass. Its step scatters from glass to glass by 0.6 to 1.2 V, depending on the layer, so only the mean of many is a prediction. A state's shares are as the DFT code divides it among the atoms, and another division would give other shares.", "zero_of_the_shifts": "The blank only adds HfO₂ to HfO₂, which should shift nothing, yet its vacuum step lies 0.26 ± 0.05 V from that of the stack with no layer, for an unknown cause. So the zero of these shifts is unsure by about that much, and those from the blank were mostly more negative than the measured ones.", "r2SCAN": {"vacuum_step_hafnia_less_silica_eV": -0.584, "slab_gap_eV": 3.648, "highest_filled_state_shares": {"O": 0.95, "Si": 0.0, "Hf": 0.05, "Hg": 0.0, "Sc": 0.0}, "lowest_empty_state_shares": {"O": 0.49, "Si": 0.02, "Hf": 0.05, "Hg": 0.37, "Sc": 0.06}, "threshold_shift_V": -0.811, "largest_force_left_eV_per_angstrom": 3.436, "dopants": {"Hg": {"effective_coordination_number": 1.55, "oxygen_bond_angstrom": 2.066, "share_of_its_oxygens_on_Si": 0.5, "share_of_its_oxygens_on_Hf": 0.33}, "Sc": {"effective_coordination_number": 4.15, "oxygen_bond_angstrom": 2.038, "share_of_its_oxygens_on_Si": 0.68, "share_of_its_oxygens_on_Hf": 0.37}}, "Si_O_Si_bridges": 38, "oxygens_on_one_Si": 20, "O_O_bonds": 1}, "structure_from_the_learned_potentials": {"cell_angstrom": [10.5, 10.5, 29.0], "elements": "O O Si O Si O O O O O Si Si O O O O O O O Si O O Si O O O O O Si O O O O Si O Si O Si O O Si O O O Si O O O Si O Si Si Si Si Si O O O O O O O O O Si Si Si Si O Si O Si O O O Hf O O O O O O O Hf Hf O O O O O Hf Hf O O O O O O Hf Hf O O Hf O Hf O O Hf Hf O Hf Hf O O Hf O Hf O O Hf O O O O O O Hf O Hf O O Hf O O O Hf O Hf Hf O O Hf Hf O Hg O Hg O Sc Sc Hg O O Sc Hg O O Sc O O O O", "tags": "111011001000011111000100110010101011101010011011010000000011000001111111212212121112222111212211112111111221122112221222212122221122111211222112111111111111111111", "positions_angstrom": [[6.403, 2.703, 14.454], [10.121, 4.184, 9.434], [1.098, 0.615, 9.165], [2.556, 7.418, 8.737], [0.027, 1.615, 11.525], [7.514, 3.612, 18.797], [2.048, 0.667, 7.91], [3.734, 3.728, 5.977], [1.413, 9.662, 9.779], [0.396, 8.59, 7.693], [4.088, 7.032, 8.387], [5.14, 9.681, 6.858], [4.251, 5.845, 7.299], [5.309, 5.89, 18.036], [0.257, 2.695, 12.671], [8.185, 3.692, 12.199], [0.972, 6.532, 12.608], [9.293, 5.673, 11.307], [7.866, 5.01, 7.588], [4.957, 4.532, 6.661], [5.914, 10.472, 8.059], [8.047, 0.04, 9.576], [1.022, 4.642, 8.55], [4.654, 8.32, 7.597], [10.158, 0.14, 11.985], [6.193, 8.871, 10.122], [7.579, 8.41, 7.888], [7.849, 2.363, 8.327], [7.461, 2.867, 17.354], [9.134, 9.117, 5.816], [3.562, 6.356, 13.986], [1.551, 3.405, 7.638], [7.423, 4.281, 9.958], [1.189, 8.236, 9.041], [5.69, 7.886, 14.686], [9.818, 6.29, 12.711], [3.856, 8.084, 11.38], [7.139, 3.821, 8.407], [2.374, 3.75, 13.667], [9.204, 5.132, 5.445], [4.136, 7.698, 14.84], [6.347, 9.361, 5.782], [3.873, 10.435, 6.185], [2.112, 5.019, 9.667], [1.192, 2.667, 14.047], [7.524, 7.031, 5.701], [4.725, 4.147, 11.908], [10.15, 0.931, 8.491], [2.306, 0.413, 6.327], [1.256, 1.603, 10.443], [7.704, 5.474, 6.039], [7.001, 9.549, 8.883], [0.225, 5.644, 5.832], [2.143, 3.384, 6.097], [7.676, 8.526, 6.263], [5.615, 3.677, 7.878], [6.231, 4.824, 5.632], [2.024, 1.841, 5.593], [4.919, 6.589, 9.672], [9.215, 2.192, 10.594], [0.423, 7.21, 5.376], [0.58, 5.734, 7.426], [1.295, 9.807, 5.661], [1.266, 4.502, 5.268], [0.193, 8.676, 6.101], [5.357, 7.67, 10.856], [8.948, 4.182, 10.71], [8.793, 1.406, 9.191], [0.596, 7.306, 10.172], [3.044, 4.923, 14.632], [9.054, 7.651, 13.12], [5.172, 2.811, 15.483], [9.183, 6.912, 21.898], [1.837, 5.337, 15.593], [7.434, 9.665, 23.671], [5.686, 8.376, 23.292], [7.041, 5.423, 14.043], [2.188, 4.392, 21.708], [2.611, 0.173, 17.653], [3.937, 1.982, 23.73], [7.444, 0.225, 20.157], [3.817, 5.62, 20.1], [9.487, 9.792, 17.689], [9.19, 3.134, 23.296], [0.435, 0.548, 22.197], [5.691, 4.384, 21.711], [0.439, 1.982, 23.725], [5.788, 2.925, 17.048], [9.478, 7.572, 19.187], [1.721, 1.166, 14.276], [9.184, 8.377, 23.29], [7.597, 9.919, 16.843], [3.931, 9.667, 23.666], [7.435, 7.225, 23.718], [2.206, 5.419, 18.067], [0.109, 3.694, 18.796], [7.167, 8.816, 18.543], [1.628, 8.11, 18.416], [7.435, 5.793, 22.191], [10.264, 7.852, 17.29], [4.239, 3.197, 19.377], [2.295, 2.897, 17.76], [5.681, 9.738, 19.503], [8.249, 3.811, 16.313], [0.803, 4.172, 16.921], [3.932, 7.227, 23.717], [3.935, 4.422, 23.663], [2.253, 4.169, 19.549], [2.23, 9.699, 19.406], [0.431, 9.668, 23.662], [3.934, 5.796, 22.191], [9.029, 9.482, 19.62], [7.443, 5.728, 20.114], [7.439, 1.98, 23.732], [3.936, 0.548, 22.204], [0.437, 4.423, 23.659], [5.765, 4.671, 19.454], [5.689, 9.635, 21.713], [2.186, 6.915, 21.894], [5.69, 3.131, 23.298], [2.188, 1.663, 21.909], [9.688, 5.271, 13.959], [5.685, 6.909, 21.901], [10.044, 5.789, 17.381], [2.183, 9.638, 21.708], [9.188, 4.388, 21.708], [2.188, 3.134, 23.294], [5.688, 1.66, 21.916], [8.24, 3.924, 14.328], [0.934, 8.967, 15.869], [9.186, 1.663, 21.912], [7.437, 0.546, 22.204], [0.592, 5.624, 20.193], [5.575, 0.226, 17.781], [4.063, 8.468, 19.41], [2.184, 8.379, 23.287], [3.918, 0.514, 19.937], [4.007, 1.682, 17.994], [0.434, 5.798, 22.186], [7.44, 4.421, 23.666], [9.179, 9.638, 21.711], [9.364, 5.296, 19.298], [3.58, 6.878, 18.229], [0.436, 7.227, 23.713], [1.085, 7.738, 14.299], [3.352, 9.062, 14.292], [4.349, 2.183, 12.074], [6.288, 6.914, 11.873], [2.505, 10.438, 15.598], [7.549, 7.422, 14.532], [8.833, 10.289, 13.437], [8.52, 7.901, 16.215], [0.225, 3.074, 15.28], [6.426, 4.958, 12.098], [3.911, 10.165, 12.241], [0.404, 10.433, 20.024], [3.673, 7.59, 16.38], [2.203, 6.499, 10.962], [7.957, 1.36, 17.15], [7.505, 9.844, 14.815], [4.327, 4.188, 15.286], [4.116, 1.578, 15.792]]}, "structure_after_r2SCAN": {"cell_angstrom": [10.5, 10.5, 29.0], "elements": "O O Si O Si O O O O O Si Si O O O O O O O Si O O Si O O O O O Si O O O O Si O Si O Si O O Si O O O Si O O O Si O Si Si Si Si Si O O O O O O O O O Si Si Si Si O Si O Si O O O Hf O O O O O O O Hf Hf O O O O O Hf Hf O O O O O O Hf Hf O O Hf O Hf O O Hf Hf O Hf Hf O O Hf O Hf O O Hf O O O O O O Hf O Hf O O Hf O O O Hf O Hf Hf O O Hf Hf O Hg O Hg O Sc Sc Hg O O Sc Hg O O Sc O O O O", "tags": "111011001000011111000100110010101011101010011011010000000011000001111111212212121112222111212211112111111221122112221222212122221122111211222112111111111111111111", "positions_angstrom": [[6.508, 2.456, 14.425], [10.128, 4.12, 9.362], [1.12, 0.613, 9.177], [2.556, 7.418, 8.737], [0.089, 1.527, 11.586], [8.049, 3.506, 18.626], [2.048, 0.667, 7.91], [3.734, 3.728, 5.977], [1.441, 9.658, 9.774], [0.396, 8.59, 7.693], [4.088, 7.032, 8.387], [5.14, 9.681, 6.858], [4.251, 5.845, 7.299], [5.739, 5.536, 18.068], [0.368, 2.433, 12.883], [8.172, 3.618, 12.139], [1.172, 6.293, 12.649], [9.53, 5.473, 11.347], [7.866, 5.01, 7.588], [4.957, 4.532, 6.661], [5.914, 10.472, 8.059], [8.038, 0.051, 9.584], [1.022, 4.642, 8.55], [4.654, 8.32, 7.597], [10.146, 0.032, 11.886], [6.174, 8.877, 10.112], [7.579, 8.41, 7.888], [7.849, 2.363, 8.327], [7.861, 2.559, 17.273], [9.134, 9.117, 5.816], [3.855, 6.1, 14.116], [1.551, 3.405, 7.638], [7.476, 4.294, 9.946], [1.189, 8.236, 9.041], [5.997, 7.65, 14.961], [10.017, 6.039, 12.778], [3.865, 8.047, 11.397], [7.139, 3.821, 8.407], [2.617, 3.536, 13.699], [9.204, 5.132, 5.445], [4.437, 7.441, 14.97], [6.347, 9.361, 5.782], [3.873, 10.435, 6.185], [2.127, 4.993, 9.652], [1.525, 2.355, 14.111], [7.524, 7.031, 5.701], [4.79, 4.188, 11.801], [10.163, 0.932, 8.52], [2.306, 0.413, 6.327], [1.29, 1.582, 10.48], [7.704, 5.474, 6.039], [7.001, 9.549, 8.883], [0.225, 5.644, 5.832], [2.143, 3.384, 6.097], [7.676, 8.526, 6.263], [5.615, 3.677, 7.878], [6.231, 4.824, 5.632], [2.024, 1.841, 5.593], [4.927, 6.586, 9.67], [9.287, 2.18, 10.63], [0.423, 7.21, 5.376], [0.58, 5.734, 7.426], [1.295, 9.807, 5.661], [1.266, 4.502, 5.268], [0.193, 8.676, 6.101], [5.371, 7.661, 10.854], [9.01, 4.091, 10.662], [8.802, 1.407, 9.208], [0.628, 7.31, 10.199], [3.303, 4.667, 14.703], [9.263, 7.405, 13.18], [5.4, 2.538, 15.567], [9.599, 6.502, 21.977], [2.103, 5.077, 15.716], [7.849, 9.254, 23.75], [6.102, 7.966, 23.37], [7.107, 5.274, 14.014], [2.603, 3.982, 21.787], [2.983, -0.249, 17.709], [4.353, 1.572, 23.809], [7.859, -0.132, 20.216], [4.334, 5.195, 20.176], [9.859, 9.421, 17.764], [9.605, 2.723, 23.375], [0.851, 0.138, 22.276], [6.107, 3.974, 21.79], [0.855, 1.572, 23.804], [6.182, 2.617, 17.061], [9.828, 7.187, 19.258], [2.088, 0.857, 14.171], [9.6, 7.966, 23.369], [7.931, 9.592, 16.95], [4.346, 9.256, 23.744], [7.85, 6.814, 23.797], [2.76, 4.932, 18.181], [0.706, 3.767, 19.553], [7.546, 8.432, 18.643], [1.963, 7.694, 18.53], [7.851, 5.383, 22.27], [10.637, 7.547, 17.282], [4.791, 2.738, 19.397], [2.516, 2.435, 18.116], [6.077, 9.348, 19.613], [8.628, 3.323, 16.102], [1.319, 3.903, 17.079], [4.348, 6.816, 23.796], [4.351, 4.011, 23.742], [2.993, 3.654, 19.696], [2.616, 9.291, 19.478], [0.846, 9.257, 23.741], [4.349, 5.385, 22.27], [9.426, 9.156, 19.704], [7.729, 5.471, 20.179], [7.855, 1.57, 23.811], [4.352, 0.138, 22.282], [0.853, 4.013, 23.738], [6.191, 4.309, 19.466], [6.105, 9.224, 21.792], [2.602, 6.504, 21.972], [6.105, 2.72, 23.377], [2.604, 1.252, 21.988], [9.819, 4.973, 13.976], [6.101, 6.498, 21.98], [10.392, 5.356, 17.481], [2.598, 9.228, 21.786], [9.603, 3.977, 21.787], [2.604, 2.724, 23.373], [6.104, 1.249, 21.995], [8.228, 3.732, 14.18], [1.249, 8.665, 15.917], [9.602, 1.252, 21.991], [7.852, 0.135, 22.283], [0.927, 5.032, 20.063], [5.956, -0.168, 17.843], [4.46, 8.079, 19.489], [2.6, 7.968, 23.366], [4.311, 0.115, 20.003], [4.394, 1.19, 18.048], [0.85, 5.387, 22.265], [7.856, 4.01, 23.745], [9.595, 9.227, 21.79], [9.483, 5.193, 19.296], [4.011, 6.529, 18.29], [0.851, 6.817, 23.792], [1.368, 7.585, 14.226], [3.656, 8.782, 14.424], [4.377, 2.216, 11.917], [6.338, 6.947, 11.872], [2.802, 10.154, 15.604], [7.842, 7.168, 14.641], [9.02, 10.076, 13.455], [8.889, 7.502, 16.317], [0.926, 2.677, 15.574], [6.478, 4.985, 12.01], [3.901, 10.2, 11.912], [0.802, 10.061, 20.089], [3.941, 7.254, 16.496], [2.256, 6.47, 10.91], [8.309, 1.025, 17.32], [7.889, 9.522, 14.959], [4.501, 3.886, 15.456], [4.374, 1.292, 15.927]]}, "run_times": ["melt and quench of 2 cells with the learned potential PET-MAD, 64 runs (162 atoms): 2,800 to 8,957 s each on 4 vCPUs (AMD EPYC, Intel Xeon).", "r²SCAN relaxation, 122 runs (162 atoms): 133 to 1,452 s each on 16 vCPUs (AMD EPYC, Intel Xeon).", "HSE06 single point, 2 runs (162 atoms): 422 to 810 s each on 16 vCPUs (AMD EPYC, Intel Xeon)."]}